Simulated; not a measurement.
{"formula": "VPd3", "space_group": "Pmmn", "property": "altermagnetism and spin splitting", "method": {"name": "r²SCAN", "program": "dft", "known_error": "Its classing of a given order agreed with a second analysis for all 137 antiferromagnets in our tests, so it is as sure as the calculated order and structure."}, "notes": ["In the calculated order, spins are opposed in half of the V–V pairs at 3.83 Å and in all at 4.43 Å. The real crystal's pattern can be another.", "The remaining notes are on the crystal's structure and ground state.", "A non-collinear magnetic order, of which none was calculated, may be lower.", "r²SCAN can give a metal moments that are too large, or that the real one lacks, and can choose the wrong order."], "caution": "The crystal's structure or ground state is in some doubt; see the notes after the results.", "values": {"is_altermagnet": false, "largest_spin_moment_within_a_sphere_μB": 1.55}, "structure": {"origin_choice": 2, "cell": {"a": 4.427, "b": 5.454, "c": 4.809}, "sites": [["V", "2a", 0.25, 0.25, 0.16], ["Pd", "2b", 0.25, 0.75, 0.1572], ["Pd", "4e", 0.25, 0.0006, 0.6663]], "relaxed_in": "r²SCAN", "starting_structure": "a calculated one from the Alexandria database"}, "ground_state": {"method": "r²SCAN", "program": "dft", "energy_above_hull_meV_per_atom": 0, "magnetic_order": "antiferromagnetic"}, "notes_on_the_results": {"notes": ["It isn't an altermagnet, since a translation takes one spin's atoms to the other's, which makes the two spins' bands the same at every k-point. None of the orders that were searched is one.", "The remaining notes are on the crystal's structure and ground state.", "In its magnetic order, a distortion shifts atoms by up to 0.01 Å, which is averaged out in the structure that is given."]}}